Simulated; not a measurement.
{"formula": "SrCu2SnSe4", "space_group": "I222", "property": "spin–orbit splittings at the band edges", "method": {"name": "r²SCAN with spin–orbit coupling", "program": "dft", "known_error": "In our tests on 11 semiconductors with no atom heavier than tellurium, r²SCAN's split-off energies were typically 5% under the measured ones (in Carrier and Wei, arXiv:cond-mat/0403409), while its gaps are usually too narrow, and its spin splittings have had only one test against measurement (Sakano et al., arXiv:1205.3005)."}, "notes": ["The bands, and so the gap, were made self-consistent with spin–orbit coupling, with no atom moved.", "Coordinates of k are in the reciprocal axes of the conventional cell.", "The remaining notes are on the crystal's structure and ground state.", "r²SCAN+rVV10 puts Cu's and Ag's filled d levels too high, so such a compound's gap is typically 0.6 to 1.1 eV too narrow, and can close."], "caution": "Some of these results are doubtful; see the notes after them.", "values": {"r²SCAN_gap_without_the_coupling_eV": 0.39, "r²SCAN_gap_with_the_coupling_eV": 0.4, "valence_top_at": "zone-boundary point k = (0, 0, 1)", "conduction_bottom_at": "zone-boundary point k = (0, 0, 1)", "valence_spin_splitting_meV": 0, "valence_spin_splitting_coefficient_α_eV_Å": 0.11, "conduction_spin_splitting_meV": 0, "conduction_spin_splitting_coefficient_α_eV_Å": 0.13}, "structure": {"cell": {"a": 6.676, "b": 7.418, "c": 8.048}, "sites": [["Sr", "2a", 0, 0, 0], ["Cu", "4j", 0, 0.5, 0.1625], ["Sn", "2c", 0, 0, 0.5], ["Se", "8k", 0.2273, 0.1907, 0.3167]], "relaxed_in": "r²SCAN+rVV10", "starting_structure": "a calculated one from the Alexandria database"}, "ground_state": {"method": "r²SCAN+rVV10", "program": "dft", "energy_above_hull_meV_per_atom": 80, "magnetic_order": "none"}, "notes_on_the_results": {"notes": ["r²SCAN's gap with the coupling, 0.40 eV, is well under HSE06's with spin–orbit coupling, 1.09, which can make the spin splittings many times too large.", "Without the coupling, neither edge is a threefold level that lies clear of the other bands, so no split-off energy is given.", "Spins at the valence edge: the band's two branches lie within 1 meV of each other. Near the zone-boundary point k = (0, 0, 1) they part by 2αk, with a linear coefficient α of 0.11 eV Å across [1 0 0] and 0.06 along it. The spins point towards the point or away from it, in a radial pattern, one way where k lies along [1 0 0] and the other way where it lies across that. Their component along any one axis makes up at most 46% of their squared length, with each direction of k weighted by its splitting squared. Rashba's pattern makes up 0% of the spins' squared length, with the same weights.", "Spins at the conduction edge: the band's two branches lie within 1 meV of each other. Near the zone-boundary point k = (0, 0, 1) they part by 2αk, with a linear coefficient α of 0.13 eV Å along [0 0 1], 0.07 along [1 0 0], and next to nothing at right angles to both. The spins turn the opposite way to k as k goes round the point, in Dresselhaus's pattern. Their component along any one axis makes up at most 78% of their squared length, with each direction of k weighted by its splitting squared. Rashba's pattern makes up 0% of the spins' squared length, with the same weights."]}, "run_times": {"this_property": ["r²SCAN single point, 2 runs (8 atoms): 10 s (45 k-points) and 21 s (192 k-points) on 4 vCPUs (AMD EPYC).", "r²SCAN single point with band energies (8 atoms, 5×5×5 k-mesh, bands at 153 k-points): 12 s on 16 vCPUs (AMD EPYC).", "r²SCAN single point with band energies (8 atoms, 5×5×5 k-mesh, bands at 19 k-points): 17 s on 4 vCPUs (AMD EPYC).", "r²SCAN+SOC single point with band energies (8 atoms, 96 k-points, with a search for the band edges over many further k-points): 26 s on 16 vCPUs (AMD EPYC).", "Together these used 13 vCPU-minutes."]}}